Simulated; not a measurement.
{"formula": "MgFeIr6", "space_group": "P4/mmm", "property": "Mössbauer parameters", "of": {"nucleus": "193Ir"}, "method": {"name": "r²SCAN", "program": "dft", "known_error": "These runs use the DFT code's usual PAW data, as the ground state did."}, "notes": ["The hyperfine field rests on the calculated magnetic order, leaves out its orbital and dipolar parts, which can be as large, and isn't given as a value. It has hardly been tested at this nucleus, and may be several times off.", "Spin–orbit coupling is left out, which can move the gradients at and beside Ir. In our tests it moved some heavy elements' by next to nothing, and Bi's in Bi₂Se₃ by over half.", "The gradients are those of the magnetic state, whose order, uneven filling of the orbitals or slight distortion can give a site a gradient or an asymmetry that the structure's symmetry forbids.", "A range runs over a site's atoms, which the magnetic state makes differ.", "The remaining notes are on the crystal's structure and ground state.", "r²SCAN puts the magnetic metals Cr, Fe and Co too low in energy beside many of their compounds, so one that has been made can seem unstable, most of all where that element is among its competing phases.", "r²SCAN can give a metal moments that are too large, or that the real one lacks, and can choose the wrong order."], "structure": {"cell": {"a": 3.835, "c": 7.681}, "sites": [["Mg", "1a", 0, 0, 0], ["Fe", "1b", 0, 0, 0.5], ["Ir", "1c", 0.5, 0.5, 0], ["Ir", "1d", 0.5, 0.5, 0.5], ["Ir", "4i", 0, 0.5, 0.2571]], "relaxed_in": "r²SCAN", "starting_structure": "a calculated one from the Alexandria database"}, "values": {"sites": {"Ir1": {"isomer_shift_mm_per_s": 0.31, "quadrupole_splitting_mm_per_s": -1.55, "Vzz_1e21_V_per_m2": -10.0, "asymmetry": 0.03, "Vzz_axis": "along c", "contact_hyperfine_field_T": null}, "Ir2": {"isomer_shift_mm_per_s": 0.51, "quadrupole_splitting_mm_per_s": -0.81, "Vzz_1e21_V_per_m2": -5.27, "asymmetry": 0.12, "Vzz_axis": "along c", "contact_hyperfine_field_T": null}, "Ir3": {"isomer_shift_mm_per_s": 0.41, "quadrupole_splitting_mm_per_s": {"from": -1.23, "to": -1.15}, "Vzz_1e21_V_per_m2": {"from": -7.97, "to": -7.44}, "asymmetry": 0.13, "Vzz_axis": "at right angles to c", "contact_hyperfine_field_T": null}}, "mean_isomer_shift_mm_per_s": 0.41}, "ground_state": {"method": "r²SCAN", "program": "dft", "energy_above_hull_meV_per_atom": 82, "magnetic_order": "antiferromagnetic"}, "notes_on_the_results": {"notes": ["The parameters are for atoms at rest. Velocities are for the γ ray of 73 keV. The splitting has the sign of eQVzz, for the ground level's tabulated quadrupole moment Q of +751 mb (Stone, IAEA, INDC(NDS)-0833, 2021). A site's number counts its element's sites in the structure's order.", "At Ir1 the calculation gives a contact hyperfine field of zero.", "At Ir2 the calculation gives a contact hyperfine field of zero.", "At Ir3 the calculation gives a contact hyperfine field of size 0.0 to 12.1 T.", "By Löwdin's projections in the DFT code, Ir1's d orbitals hold 8.11 electrons, and dxy + dx²−y² − (dxz + dyz)/2 − dz² is +0.20, with z along the axis of Vzz; Ir2's d orbitals hold 7.96 electrons, and dxy + dx²−y² − (dxz + dyz)/2 − dz² is +0.12, with z along the axis of Vzz; Ir3's d orbitals hold 8.02 electrons, and dxy + dx²−y² − (dxz + dyz)/2 − dz² is +0.15, with z along the axis of Vzz. These counts move charge from anions to cations, so they compare only between sites with like neighbours, and to about 0.03 electron. A positive imbalance makes Vzz more positive, but uneven p orbitals, which aren't counted, often outweigh it.", "The isomer shift is against Ir metal, from the density at the nucleus by a straight line that is fitted to the measured shifts of 7 sites. So few sites make the known error itself unsure, and five of them are complex ions, which we calculated in salts of our own choice."]}, "run_times": {"this_property": ["r²SCAN single point with electric field gradients (16 atoms, 792 k-points, spin-polarised): 1.8 min on 16 vCPUs (Intel Xeon).", "r²SCAN single point with electric field gradients on a coarser k-mesh as a check (16 atoms, 400 k-points, spin-polarised): 1.9 min on 16 vCPUs (Intel Xeon).", "r²SCAN single point (16 atoms, 400 k-points, spin-polarised): 61 s on 16 vCPUs (Intel Xeon).", "Together these used 76 vCPU-minutes."]}}